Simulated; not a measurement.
{"formula": "Ba2YCu4O8", "space_group": "Cmmm", "property": "the elastic constants, and the bulk, shear and Young's moduli", "method": {"name": "small strains, starting from the crystal as relaxed in revTPSS", "program": "VASP 6.6.1", "run_in": "revTPSS", "as_run": ["VASP strained the relaxed crystal, in revTPSS."], "by_quantity": ["bulk modulus: revTPSS, Hill's mean"], "in_general": "The cell is strained slightly along each independent direction, its atoms are relaxed, and the elastic constants are read from the stresses, in the ground state's own method and magnetic order. The moduli are Hill's means for a dense polycrystal at 0 K. They say how a perfect crystal gives at first, and nothing of when it yields or breaks. Our DFT code, VASP or ABINIT gives the forces and stresses, and our own scripts fit the constants to them. Outside our DFT code they also relax the atoms, and they correct VASP's stress for its cutoff."}, "notes": ["VASP strained the relaxed crystal, in revTPSS."], "caution": "Some of these results are doubtful; see the notes after them.", "values": {"bulk_modulus_in_GPa": 125, "shear_modulus_in_GPa": 51, "Young's_modulus_in_GPa": 134}, "structure": {"cell": {"a": 3.873, "b": 26.751, "c": 3.839}, "sites": [["Ba", "4i", 0, 0.1357, 0], ["Y", "2a", 0, 0, 0], ["Cu", "4j", 0, 0.2871, 0.5], ["Cu", "4j", 0, 0.4385, 0.5], ["O", "4i", 0, 0.4469, 0], ["O", "4j", 0, 0.0532, 0.5], ["O", "4j", 0, 0.2167, 0.5], ["O", "4j", 0, 0.3556, 0.5]], "relaxed_in": "revTPSS", "starting_structure": "a measured one from the Crystallography Open Database"}, "notes_on_the_results": {"notes": ["Elastic constants in GPa (atoms relaxed under strains of about 2%, x along a and y in the plane of a and b): C₁₁ = 281, C₁₂ = 83.2, C₁₃ = 112, C₂₂ = 171, C₂₃ = 62.3, C₃₃ = 201, C₄₄ = 19.4, C₅₅ = 77.4, C₆₆ = 57.5.", "A polycrystal, by Hill's mean: bulk modulus 125 GPa, shear modulus 50.7 GPa, Young's modulus 134 GPa, Poisson's ratio 0.32.", "A strain moves atoms by up to 0.10 Å, so a constant may depend on the strain's size."]}, "run_times": {"this_calculation": ["The learned potential PET-OMat, finite-difference Hessian to precondition DFT's relaxation, 7 runs (15 atoms): 13 to 14 s each on 4 vCPUs (AMD EPYC), summing to 97 s.", "VASP, revTPSS relaxation in a fixed cell for the elastic constants, 7 runs (15 atoms, 15×15×15 k-mesh): from 89 min (3 steps) to 3.7 h (4 steps) on 32 vCPUs, summing to 19 h.", "VASP, revTPSS single point for the elastic constants (15 atoms, 15×15×15 k-mesh): 82 min on 32 vCPUs (AMD EPYC).", "Together these used 641 vCPU-hours."]}}